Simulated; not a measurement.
{"formula": "NiTaO4", "space_group": "I4_1md", "property": "phonon spectrum", "method": {"name": "harmonic phonons by finite displacements in r²SCAN+U", "program": "The DFT code for the forces and phonopy 4.13 for the dynamical matrices, with our own scripts for the force constants, their interpolation and the sums", "known_error": "In our tests of r²SCAN on magnetic insulators, mostly with a U, the highest optical frequency at Γ, without any longitudinal shift, was typically 1% from the measured one and at worst 35% (17 crystals), and the entropy, which lacks the spins' part, up to 22% too low (4). Those tests had phonopy's usual interpolation, and not this one, which hasn't been tested against measurement. It's least sure for the softest sound waves, which it can make too stiff or too soft, and so for the displacements, above all in layers, chains or molecules."}, "notes": ["The force constants are from frozen waves at 4 distinct wavevectors, on a superlattice that is at least 11 Å across.", "The LO–TO splitting is from Born charges and ε∞ found by perturbation theory with PBEsol+U, on the crystal as relaxed in PBEsol+U, with a U of 6.2 eV on Ni, so the longitudinal modes and the highest frequency are less sure than the rest.", "The sums over the modes are given whether or not the crystal survives to each temperature, and leave out anharmonicity, thermal expansion and the spins' part.", "An instability between the calculated wavevectors could be missed, as could a weak one to a uniform strain.", "The Debye temperature is that of a Debye spectrum with the same mean frequency, and can lie far from the usual one, which rests on the sound waves.", "Wavevectors q are in the reciprocal axes of the conventional cell.", "The values leave out spin–orbit coupling.", "The remaining notes are on the crystal's structure and ground state.", "In our tests on oxides, the gap in r²SCAN with a U missed measured ones by 0.5 eV on average, and was about as often too wide as too narrow.", "r²SCAN+U can choose the wrong magnetic order, or give one to a crystal that really has none."], "structure": {"cell": {"a": 6.614, "c": 5.885}, "sites": [["Ni", "4a", 0, 0, 0], ["Ta", "4a", 0, 0, 0.4958], ["O", "8b", 0, 0.1905, 0.2457], ["O", "8b", 0, 0.1975, 0.7545]], "relaxed_in": "r²SCAN+U (U = 2.4 eV on Ni)", "starting_structure": "a calculated one from the Alexandria database"}, "values": {"has_imaginary_modes": false, "highest_frequency_cm-1": 849, "optical_frequencies_at_gamma_cm-1": [107, 107, 126, 136, 161, 161, 248, 248, 259, 259, 269, 274, 278, 294, 305, 305, 404, 405, 421, 421, 464, 468, 494, 508, 508, 549, 549, 596, 596, 621, 626, 736, 849], "frequencies_at_zone_boundary_cm-1": {"q = (1/2, 0, 1/2)": [55, 79, 111, 138, 150, 168, 175, 215, 216, 227, 230, 240, 254, 274, 286, 300, 314, 325, 337, 366, 405, 420, 442, 444, 460, 474, 501, 520, 547, 560, 592, 631, 637, 656, 774, 821], "q = (0, 0, 1)": [57, 57, 105, 105, 147, 147, 188, 188, 238, 238, 278, 278, 293, 293, 293, 293, 306, 306, 333, 333, 420, 420, 447, 447, 484, 484, 485, 485, 547, 547, 600, 600, 650, 650, 802, 802], "q = (1/2, 1/2, 0)": [75, 75, 123, 123, 143, 143, 159, 159, 211, 211, 253, 253, 278, 278, 285, 285, 311, 311, 368, 368, 422, 422, 462, 462, 478, 478, 497, 497, 552, 552, 590, 590, 638, 638, 797, 797]}, "dispersion_cm-1": {"(ζ, 0, 0)": {"ζ = 0": [0, 0, 0, 107, 123, 126, 136, 161, 185, 248, 256, 259, 269, 269, 274, 278, 294, 305, 332, 404, 405, 421, 422, 464, 468, 494, 508, 509, 549, 568, 596, 621, 623, 626, 736, 849], "ζ = 1/2*": [48, 68, 99, 123, 125, 149, 169, 178, 199, 218, 260, 274, 275, 280, 290, 291, 302, 311, 335, 381, 420, 421, 438, 467, 474, 487, 496, 498, 549, 552, 594, 596, 636, 649, 761, 828], "ζ = 1": [57, 57, 105, 105, 147, 147, 188, 188, 238, 238, 278, 278, 293, 293, 293, 293, 306, 306, 333, 333, 420, 420, 447, 447, 484, 484, 485, 485, 547, 547, 600, 600, 650, 650, 802, 802]}, "(ζ, ζ, 0)": {"ζ = 0": [0, 0, 0, 107, 123, 126, 136, 161, 185, 248, 256, 259, 269, 269, 274, 278, 294, 305, 332, 404, 405, 421, 422, 464, 468, 494, 508, 509, 549, 568, 596, 621, 623, 626, 736, 849], "ζ = 1/4*": [56, 70, 94, 106, 124, 132, 152, 164, 188, 244, 250, 255, 274, 275, 282, 286, 298, 311, 341, 393, 420, 425, 428, 470, 475, 489, 496, 503, 550, 559, 590, 612, 629, 636, 747, 838], "ζ = 1/2": [75, 75, 123, 123, 143, 143, 159, 159, 211, 211, 253, 253, 278, 278, 285, 285, 311, 311, 368, 368, 422, 422, 462, 462, 478, 478, 497, 497, 552, 552, 590, 590, 638, 638, 797, 797]}, "(0, 0, ζ)": {"ζ = 0": [0, 0, 0, 107, 107, 126, 136, 161, 161, 248, 248, 259, 259, 269, 278, 294, 302, 305, 305, 404, 421, 421, 456, 464, 494, 508, 508, 541, 549, 549, 596, 596, 621, 632, 751, 849], "ζ = 1/2*": [54, 54, 135, 135, 156, 167, 184, 184, 191, 248, 248, 263, 263, 271, 275, 287, 298, 323, 323, 380, 416, 420, 444, 444, 477, 477, 504, 504, 534, 544, 627, 627, 628, 652, 763, 836], "ζ = 1": [57, 57, 105, 105, 147, 147, 188, 188, 238, 238, 278, 278, 293, 293, 293, 293, 306, 306, 333, 333, 420, 420, 447, 447, 484, 484, 485, 485, 547, 547, 600, 600, 650, 650, 802, 802]}}, "density_of_states": {"bin_width_cm-1": 50, "percent_of_modes": [0, 5, 8, 9, 8, 14, 9, 3, 10, 7, 8, 5, 7, 1, 0, 3, 3]}, "mean_frequency_cm-1": 370, "mean_frequency_by_element_cm-1": {"Ni": 277, "Ta": 154, "O": 447}, "debye_temperature_of_the_mean_frequency_K": 709, "widest_gap_cm-1": 78, "branch_groups": [{"branches": 30, "range_cm-1": [0, 569], "kinetic_energy_percent": {"O": 61, "Ni": 20, "Ta": 20}}, {"branches": 4, "range_cm-1": [587, 658], "kinetic_energy_percent": {"O": 97}}, {"branches": 2, "range_cm-1": [736, 849], "kinetic_energy_percent": {"O": 98}}], "zero_point_energy_meV_per_atom": 68.7, "vibrational_free_energy_meV_per_atom": {"50 K": 69, "100 K": 67, "200 K": 59, "298 K": 44, "600 K": -39, "1000 K": -204}, "vibrational_entropy_J_per_K_mol_atoms": {"50 K": 1.1, "100 K": 4.2, "200 K": 11.7, "298 K": 18.4, "600 K": 33.3, "1000 K": 45.4}, "isochoric_heat_capacity_J_per_K_mol_atoms": {"50 K": 2.4, "100 K": 7.1, "200 K": 14.7, "298 K": 18.8, "600 K": 23.0, "1000 K": 24.2}, "isochoric_specific_heat_at_298_K_J_per_g_K": 0.372, "mean_on_site_force_constant_N_per_m": {"Ni": 316, "Ta": 370, "O": 217}, "rms_displacement_along_one_axis_at_298_K_Å": {"Ni": 0.059, "Ta": 0.065, "O": 0.075}, "rms_displacement_along_one_axis_at_0_K_Å": {"Ni": 0.036, "Ta": 0.029, "O": 0.054}, "rms_displacement_by_axis_at_298_K_Å": {"Ni": {"c": 0.052, "perpendicular to c": 0.062}, "Ta": {"c": 0.058, "perpendicular to c": 0.068}, "O": {"c": 0.067, "perpendicular to c": 0.079}}}, "ground_state": {"method": "r²SCAN+U", "program": "dft", "energy_above_hull_meV_per_atom": 90, "magnetic_order": "ferromagnetic"}, "notes_on_the_results": {"notes": ["For the interpolation, each force constant, apart from the dipoles' part, which is summed by Ewald's method, is shared among its pair's periodic images, with weights that fall as the seventh power of their distance, and the shares are then adjusted to meet Born and Huang's conditions of rotational invariance and zero stress. That leaves the modes at the superlattice's own wavevectors as they were calculated.", "The optical frequencies at Γ are without the shift of the longitudinal modes, which takes none above the highest.", "The zone's boundary is listed only where a wave doubles the cell. The softest mode there has 92% of its kinetic energy on Ta, and moves the atoms mostly perpendicular to c. Ta moves furthest.", "The forces are those of its calculated ferromagnetic order at 0 K.", "The dispersion's lines are in the reciprocal axes of the conventional cell, and run from Γ up to the wave that doubles the primitive cell. A point with * is interpolated, which is least sure for the lowest branches, and can make a real mode imaginary, or an imaginary one real. At ζ = 0 the longitudinal modes have their shift for that direction."]}, "run_times": {"this_property": ["r²SCAN+U single point (12 atoms, 8×8×8 k-mesh, spin-polarised): 61 s on 4 vCPUs (AMD EPYC).", "r²SCAN+U single point, 49 runs (spin-polarised): from 40 s (12 atoms, 8×8×8 k-mesh) to 2.4 min (24 atoms, 256 k-points) on 16 vCPUs (AMD EPYC), summing to 73 min.", "PBEsol+U single point, 6 runs (12 atoms, spin-polarised): from 8 s (45 k-points, light settings) to 26 s (360 k-points) on 4 vCPUs (AMD EPYC), summing to 86 s.", "PBEsol+U search for the lowest filling of the orbitals, 2 runs (12 atoms, 3×3×3 k-mesh, spin-polarised, light settings): 5 to 14 s each on 4 vCPUs (AMD EPYC).", "PBEsol+U relaxation (12 atoms, 144 k-points, spin-polarised, 6 steps): 26 s on 4 vCPUs (AMD EPYC).", "PBEsol+U single point with band energies (12 atoms, 7×7×7 k-mesh, bands at 96 k-points, spin-polarised): 20 s on 16 vCPUs (AMD EPYC).", "PBEsol+U single point with band energies (12 atoms, 7×7×7 k-mesh, bands at 14 k-points, spin-polarised): 21 s on 4 vCPUs (AMD EPYC).", "PBEsol+U DFPT permittivity and Born charges with their ground state (12 atoms, 7×7×7 k-mesh, 8×8×8 k-mesh for the field's response in a reduced basis, 1,440-point k-mesh for the sum of the electric susceptibility, spin-polarised): 4.1 min on 16 vCPUs (AMD EPYC).", "phonopy, phonon spectrum and thermal properties from given force constants (12 atoms): 5 s on 4 vCPUs (AMD EPYC).", "phonopy, phonon spectrum and thermal properties from given force constants (12 atoms): 36 s on 1 vCPU (Intel Xeon).", "phonopy, phonon density of states from given force constants (12 atoms): 15 s on 1 vCPU (Intel Xeon).", "phonopy, phonon dispersion from given force constants (12 atoms): 1 s on 1 vCPU (Intel Xeon).", "Together these used 21 vCPU-hours."]}}